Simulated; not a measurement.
{"formula": "Cr5S4", "space_group": "I4/m", "property": "magnetocrystalline anisotropy and orbital moments", "method": {"name": "r²SCAN with spin–orbit coupling, in the projected form, by second variation, summed by tetrahedra, without the spins' canting", "program": "dft", "known_error": "On 20 ferromagnetic metals in our tests, given their measured structures and orders, it had the measured easy direction for 16 and the anisotropy constant within a factor of two for 10, but another order can reverse its sign. r²SCAN has no unique form for spins that can tilt. On 60 random magnets with small cells, in the DFT code but with smearing, older PAW data and coarser k-meshes, the spin–orbit part in its multicollinear form, which we trust less, differed from the projected form's by a median of 21%, and had the other sign for 6."}, "notes": ["These values belong to the calculated collinear order, which may well not be the real one, and another order would have others.", "The anisotropy is for 0 K, and includes the dipolar energy. We haven't tested the orbital moments against measurements.", "The remaining notes are on the crystal's structure and ground state.", "r²SCAN can give a metal moments that are too large, or that the real one lacks, and can choose the wrong order.", "r²SCAN's large moments on Cr made several metals' volumes over 5% too large in our tests.", "r²SCAN puts the magnetic metals Cr, Fe and Co too low in energy beside many of their compounds, so this crystal's energy above the hull may be too high."], "values": {"anisotropy_constant_MJ_per_m3": 0.003, "anisotropy_energy_meV_per_magnetic_atom": 0.0006, "easy_axis": "c", "direction_is_clear_of_the_k_point_error": false, "orbital_moments_μB": {"spins along c": {"Cr1": -0.016, "Cr2": -0.01}, "spins along a": {"Cr1": -0.008, "Cr2": -0.015}}}, "structure": {"cell": {"a": 9.192, "c": 3.505}, "sites": [["Cr", "2a", 0, 0, 0], ["Cr", "8h", 0.2954, 0.3795, 0], ["S", "8h", 0.0627, 0.2548, 0]], "relaxed_in": "r²SCAN", "starting_structure": "a calculated one from the Open Quantum Materials Database"}, "ground_state": {"method": "r²SCAN", "program": "dft", "energy_above_hull_meV_per_atom": 65, "magnetic_order": "antiferromagnetic"}, "notes_on_the_results": {"notes": ["In the calculated order, spins are opposed in all of the Cr1–Cr2 pairs at 2.80 Å and in half of the Cr2–Cr2 pairs at 3.08 Å. An element's sites are numbered as they come in the structure. The real crystal's pattern can be another.", "Spin–orbit coupling is added to the collinear state by second variation. In r²SCAN the spin moments within atomic spheres are Cr1 ±2.73, Cr2 ±3.23 μB.", "The easy axis comes out as c. Spins at right angles to it, along a, cost 0.0006 meV per magnetic atom more, so K = 0.0030 MJ/m³, to within about 0.0033 from the k-points and how they are summed. K is too near its error, so which direction is easier isn't settled.", "In meV per magnetic atom, the energy along a less that along c is made of −0.0097 from spin–orbit coupling in second variation with smearing, +0.0007 from removing the smearing and +0.0095 from the dipolar fields between the atoms (without a sample's shape). Half the change in each element's spin–orbit energy is Cr −0.0101, S +0.0004. That splits what two elements cause together equally between them, and would add up to the first part if second order were exact.", "Orbital moments are means over a site's atoms, projected on orthogonalised (Löwdin) atomic orbitals, in second variation, and positive where parallel to the atom's spin.", "The dipolar part is summed over the spin density of the run without spin–orbit coupling. It leaves out each atom's field on itself, taking an atom to be all the points that lie nearest to it. With touching spheres as the atoms, it would be +0.0100 meV per magnetic atom, in place of +0.0095.", "In its projected form, r²SCAN sees the spin density only along the direction that is being tested, so a tilt of the spins away from that direction has no exchange field. Symmetry lets the spins cant when they lie along some of these directions. The projected form leaves out the energy of that canting, which can exceed the whole anisotropy, and reverse its sign.", "The finest k-mesh has 1,296 points. The directions' energies are summed on it by tetrahedra, which have no smearing but converge more slowly with the k-mesh. The density, the spin and orbital moments and the elements' shares have a Gaussian smearing of 0.1 eV. The PAW data and the cutoff, of 528 eV, are the defaults of the DFT code."]}, "run_times": {"this_property": ["r²SCAN single point (18 atoms, 162 k-points, spin-polarised): 16 s on 8 vCPUs (Intel Xeon).", "NumPy and SciPy, dipolar sum over the spin density: 8 s on 8 vCPUs (Intel Xeon).", "r²SCAN single point with force-theorem magnetic anisotropy, continued from the converged state (18 atoms, 162 k-points, 1,296-point k-mesh for the non-self-consistent bands, spin-polarised): 4.5 min on 8 vCPUs (Intel Xeon).", "Together these used 40 vCPU-minutes."]}}